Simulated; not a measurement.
{"formula": "LiHo3Ge2O8F2", "space_group": "C2/c", "property": "point defect", "of": {"defect": "Sb on Ge's site"}, "method": {"name": "r²SCAN supercell at one k-point, searched from several starting structures in PBEsol, relaxed in VASP, given its energies by single points in our DFT code, corrected for its size, and set against HSE06's band edges", "program": "VASP 6.6.1 for the supercells' structures, with our DFT code for their energies, our DFT code for the band edges and the permittivity, and pydefect 0.10.1 for the correction", "known_error": "Twenty donors' levels were 0.15 eV from measured ones on average, but the seven deeper than 0.1 eV were 0.4 off and the worst 1.4; formation energies were 0.5 eV off for Schottky and Frenkel pairs, nearly all in halides, and a like calculation of neutral oxygen vacancies was 0.8 eV off. All those tests but the oxygen vacancies' had VASP's energies for the supercells, and not our DFT code's. The cells weren't relaxed again in our DFT code, which would usually change the energies only slightly. A capture's relaxation and emission peak are more sensitive to that."}, "notes": ["Charges from +1 to −1 were calculated, in a supercell of 96 atoms whose images lie 11.6 Å apart. There, at one mean-value k-point, away from Γ, VASP relaxed eleven defect structures with PBEsol, and then, with r²SCAN, the best at each charge that the defect held. A relaxation stops, often at its first step in the second functional, once it is predicted to gain under 4 meV more in the first or 8 meV in the second, and that gain is counted. One that runs out of steps may have up to 50 meV left. The size correction (after Kumagai and Oba) uses a static permittivity of 11.4 to 16.5 by axis.", "Aligned by the mean electrostatic potential, HSE06's valence-band top lies 0.78 eV below r²SCAN's, and its conduction-band bottom 0.32 eV above r²SCAN's, whose gap is 5.08 eV with the supercell's settings. The 4f electrons of Ho are held in the core, so any band edge, level or trapping that they would bring is left out. Unless it is said below, a deep level stays put while those edges move, so its depth changes by that edge's shift.", "The remaining notes are on the crystal's structure and ground state.", "Ho is calculated as trivalent, with its 4f electrons held in the core, so their moment and levels are left out. Its PAW file is pslibrary's, regenerated with an added f projector that was set by agreement with VASP.", "The gap in r²SCAN is usually too narrow, but the 4f levels that are left out, above all Pr's and Tb's, can really lie inside a wide gap, and make the real one narrower still."], "caution": "Some of these results are doubtful; see the notes after them.", "values": {"host_band_gap_eV": 6.18, "stable_charges": [1, -1], "transition_levels": [{"charges": "+1/-1", "above_valence_band_eV": 4.1, "below_conduction_band_eV": 2.08}], "formation_energy_with_fermi_level_at_valence_band_top_eV": {"+1": -2.27, "0": 2.02, "-1": 5.93}, "formation_energy_with_fermi_level_in_mid_gap_eV": 0.82, "growth_for_these_energies": {"favours_the_defect": "most", "chemical_potentials_from_elements_at_0_K_eV": {"Sb": -0.34, "Ge": -1.32}, "in_equilibrium_with": ["the phases into which the crystal would decompose, in its place", "solid HoOF from the Materials Project", "solid Ho₂Ge₂O₇ from the Materials Project", "solid Ho₃O₂F₅ (structure by analogy)", "solid Ho₃Sb₅O₁₂ from the Materials Project", "solid Ho₃SbO₇ (structure by analogy)"]}, "capture_of_a_carrier": {"charge_before": -1, "captures": "hole", "zero_phonon_line_eV": 3.91, "relaxation_energy_eV": 1.41, "mean_phonon_energy_meV": 59, "huang_rhys_factor": null, "classical_barrier_to_nonradiative_capture_eV": null, "emission_peak_if_radiative_eV": 2.5, "emission_width_at_300_K_eV": 0.75}}, "structure": {"cell": {"a": 17.533, "b": 5.04, "c": 11.574, "beta": 130.71}, "sites": [["Li", "4c", 0.25, 0.25, 0], ["Ho", "4e", 0, 0.7104, 0.25], ["Ho", "8f", 0.1212, 0.2939, 0.1496], ["Ge", "8f", 0.1455, 0.2645, 0.4901], ["O", "8f", 0.0329, 0.4229, 0.4283], ["O", "8f", 0.1321, 0.0796, 0.9756], ["O", "8f", 0.1556, 0.4313, 0.3665], ["O", "8f", 0.2285, 0.4055, 0.6712], ["F", "8f", 0.0701, 0.0929, 0.6676]], "relaxed_in": "r²SCAN", "starting_structure": "a measured one from the Crystallography Open Database"}, "ground_state": {"method": "r²SCAN", "program": "our DFT code", "energy_above_hull_meV_per_atom": 7, "magnetic_order_without_4f_moments": "none"}, "notes_on_the_results": {"notes": ["The formation energies and levels are from single points in our DFT code with r²SCAN, at the same k-point, on the structures that VASP relaxed: the perfect cell's and the defect's at charges of +1, 0 and −1. The elements' energies are our DFT code's too, as the chemical potentials are. The structures, the spins, the orbitals that decide which states count and the relaxation that follows a capture are VASP's. So are r²SCAN's own gap and band edges above, and the energy by which the perfect crystal traps a carrier, which therefore compares only roughly with the energies here. Our DFT code holds the 4f electrons of Ho in the core too, with an f projector that was set by agreement with VASP.", "The level (+1/−1) takes more than one electron at once (negative U), and there the charge 0 lies 0.19 eV higher.", "At a charge of +1, it has 5 O at 1.88 to 2.10 Å, where Ge had 4 O at 1.74 to 1.79 Å, and lies 0.3 Å off the site. At a charge of −1, it has 4 O at 1.99 to 2.17 Å, where Ge had 4 O at 1.74 to 1.79 Å, and lies 0.5 Å off the site, and one O atom has moved 0.7 Å away from the defect's site.", "These energies put the crystal 7 meV per atom above its competing phases of other formulas, which is within the functional's error, so it is taken as level with them, which narrows the chemical potentials' range or fixes them.", "At a charge of −1 the defect can capture a hole from the valence-band top, which frees 3.91 eV. The atoms then move, by 3.6 amu^½ Å in mass-weighted distance, and give 1.41 eV to phonons, so the emission peaks at 2.50 eV. Of that relaxation, 0.42 eV is the correction for the cell's size, mostly for the ions' polarisation beyond it. The motion and its forces are only those within the cell. By the forces that set off that motion, the phonons' mean energy is 59 meV. That makes the band 0.68 eV wide at half its height in the cold, and 0.75 eV at 300 K. The classical barrier to capture and the Huang–Rhys factor are too sensitive to the small forces that were left on the initial structure to be given. Any error in HSE06's gap passes into these energies. This capture is at the level (0/−1), 3.91 eV above the valence-band top and 2.27 eV below the conduction-band bottom. That isn't among the levels above, since the state at a charge of 0 misses being stable by 0.19 eV where it comes nearest. In that state, with one unpaired electron and 73% of the atoms' spin on one Sb and two O, it has 4 O at 1.94 to 2.03 Å, where Ge had 4 O at 1.74 to 1.79 Å, and lies 0.3 Å off the site. Stiff modes rule the phonons' mean energy, so a Huang–Rhys factor made from it would be a lower bound. The hole is taken from its band's edge, though by this method it first traps itself in this crystal, by 0.96 eV, which would lower the zero-phonon line by as much. In our tests in GaN, this method's emission peaks were 0.15 to 0.9 eV too low.", "F₂ and O₂ are taken as no richer than at 1000 K and 1 bar, and all else is at 0 K. With the Fermi level less than 2.27 eV above the valence-band top, or less than 0.25 eV below the conduction-band bottom, its energy is below zero, so it would form until it had pushed the Fermi level back.", "Only the nearest neighbours are listed, so longer bonds may be left out. HSE06 often makes so wide a gap too narrow, by a few tenths of an eV or, in the widest, by over 2 eV, so levels may lie further from one edge or both than is given, and one just inside the true gap may be missed. The edges' error also passes into the formation energies of charged states, and of those with a shallow or localised carrier."]}, "run_times": {"this_property": ["Our DFT code, r²SCAN single point (32 atoms, 24 k-points): 35 s on 4 vCPUs (Intel Xeon).", "Our DFT code, HSE06 single point (32 atoms, 24 k-points): 2.0 min on 16 vCPUs (AMD EPYC).", "Our DFT code, r²SCAN single point with band energies (32 atoms, 72 k-points, bands at 4 k-points): 17 s on 16 vCPUs (Intel Xeon).", "Our DFT code, r²SCAN DFPT Γ-point phonons, permittivity and Born charges with their ground state (32 atoms, 24 k-points, 24-point k-mesh for the field's response in a reduced basis): 26 min on 16 vCPUs (Intel Xeon).", "pydefect, finite-size charge corrections, 11 runs: 1 to 3 s each on 4 vCPUs (AMD EPYC), summing to 27 s.", "Our DFT code, r²SCAN single point, 4 runs (96 atoms, 1 k-point): from 7 s to 31 s (spin-polarised) on 16 vCPUs (Intel Xeon), summing to 73 s.", "Its runs, timed or not, include those on the perfect crystal, and any on an element, but not those behind its hull of competing phases."]}}